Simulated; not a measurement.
{"formula": "Cu2SnTe3", "space_group": "Imm2", "property": "electric field gradients and quadrupole couplings", "method": {"name": "r²SCAN+rVV10", "program": "dft", "known_error": "In our tests on 74 crystals, 83 quadrupole couplings of various elements lay typically 10% from the measured ones, and within 25% four times in five, though small ones can be far off."}, "notes": ["The gradients are for atoms at rest. Vzz is the tensor's principal value of largest size. A coupling is the size of eQVzz/h, for the isotope's tabulated quadrupole moment Q (Stone, IAEA, INDC(NDS)-0833, 2021). A site's number counts its element's sites in the structure's order.", "Spin–orbit coupling is left out, which can move the gradients at and beside Sn and Te. In our tests it moved some heavy elements' by next to nothing, and Bi's in Bi₂Se₃ by over half.", "The remaining notes are on the crystal's structure and ground state.", "r²SCAN+rVV10 puts Cu's and Ag's filled d levels too high, so such a compound's gap is typically 0.6 to 1.1 eV too narrow, and can close."], "caution": "Some of these results are doubtful; see the notes after them.", "structure": {"cell": {"a": 4.337, "b": 12.916, "c": 6.045}, "sites": [["Cu", "4d", 0, 0.3297, 0], ["Sn", "2a", 0, 0, 0.0269], ["Te", "2b", 0, 0.5, 0.2202], ["Te", "4d", 0, 0.1801, 0.2776]], "relaxed_in": "r²SCAN+rVV10", "starting_structure": "a calculated one from the Materials Project"}, "values": {"sites": {"Cu": {"Vzz_1e21_V_per_m2": 1.78, "asymmetry": 0.64, "Vzz_axis": "at 49° to its shortest bond (to Te)", "isotope": "63Cu", "quadrupole_coupling_size_MHz": 9.48, "highest_NQR_line_MHz": 5.05}, "Sn": {"Vzz_1e21_V_per_m2": -7.81, "asymmetry": 0.75}, "Te1": {"Vzz_1e21_V_per_m2": -37.9, "asymmetry": 0.4}, "Te2": {"Vzz_1e21_V_per_m2": 45.1, "asymmetry": 0.03}}}, "ground_state": {"method": "r²SCAN+rVV10", "program": "dft", "energy_above_hull_meV_per_atom": 18, "magnetic_order": "none"}, "notes_on_the_results": {"notes": ["By Löwdin's projections, Cu's d orbitals hold 9.82 electrons, and dxy + dx²−y² − (dxz + dyz)/2 − dz² is +0.01, with z along the axis of Vzz. These counts move charge from anions to cations, so they compare only between sites with like neighbours, and to about 0.03 electron. A positive imbalance makes Vzz more positive, but uneven p orbitals, which aren't counted, often outweigh it.", "At Sn, Te1 and Te2, a coarser mesh of k-points may change the gradient by up to a quarter, or by 0.04 × 10²¹ V/m² where it is small."]}, "run_times": {"this_property": ["r²SCAN+rVV10 single point with electric field gradients, 2 runs (6 atoms): 13 s (1,125 k-points) and 32 s (2,560 k-points) on 16 vCPUs.", "r²SCAN+rVV10 single point (6 atoms, 540 k-points): 39 s on 4 vCPUs (AMD EPYC).", "Together these used 15 vCPU-minutes."]}}